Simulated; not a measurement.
{"formula": "Ag3InTiSe4", "space_group": "P-43m", "property": "refractive index and optical absorption", "method": {"name": "r²SCAN+rVV10 by independent particles, moved to HSE06's gap, without excitons, local fields, phonons or spin–orbit coupling", "program": "dft", "known_error": "In our tests on 54 crystals with direct gaps over 1.2 eV, it missed the refractive index measured below the gap by 3% on average, while Abbe numbers were about a quarter too high, and absorption near the edge was often only half the measured."}, "notes": ["The onsets share the error of HSE06's gap. In our tests on nine compounds of Cu with an early transition metal, HSE06 was usually too wide, by 0.3 eV on average, and in two such oxides of Ag it was within 0.25.", "The remaining notes are on the crystal's structure and ground state.", "r²SCAN+rVV10 puts Cu's and Ag's filled d levels too high, so such a compound's gap is typically 0.6 to 1.1 eV too narrow, and can close."], "caution": "Some of these results are doubtful; see the notes after them.", "structure": {"cell": {"a": 6.29}, "sites": [["Ag", "3c", 0, 0.5, 0.5], ["In", "1a", 0, 0, 0], ["Ti", "1b", 0.5, 0.5, 0.5], ["Se", "4e", 0.2763, 0.2763, 0.2763]], "relaxed_in": "r²SCAN+rVV10", "starting_structure": "a calculated one from the Open Quantum Materials Database"}, "values": {"refractive_index_at_long_wavelengths": 2.73, "electronic_permittivity": 7.44, "refractive_index_at_589_nm": 3.17, "abbe_number": null, "onset_of_direct_absorption_at_1_per_μm_eV": 2.44, "onset_above_band_gap_eV": 0.29, "onset_of_direct_absorption_at_10_per_μm_eV": 2.72, "direct_absorption_at_589_nm_per_μm": 0, "efficiency_of_an_ideal_solar_cell_0.5_μm_thick_by_direct_absorption_percent": 11.7}, "ground_state": {"method": "r²SCAN+rVV10", "program": "dft", "energy_above_hull_meV_per_atom": 162, "magnetic_order": "none"}, "notes_on_the_results": {"notes": ["Every transition is moved up by 0.60 eV, which makes the least direct gap 2.43 eV, as in HSE06. The band gap in HSE06 is 2.15 eV, and without phonons nothing is absorbed between the two.", "The transition across r²SCAN+rVV10's least direct gap, at X, is weak: its Kane energy 2|p|²/m is 0.18 eV, as a mean over polarisations. The first transition at that point whose mean Kane energy is 1 eV or more lies 0.51 eV higher.", "Up to 9 eV, the mean ε₂, smoothed by 0.1 eV, has peaks of 16 at 3.2 eV, 9.6 at 4.3 eV, 6.8 at 5.0 eV and 8.0 at 7.5 eV.", "The index rises by 0.6847 from 656 to 486 nm, for an Abbe number of 3.2, which doesn't count, since the crystal absorbs at or near those wavelengths.", "Sunlight (AM1.5G) offers 11.5 mA/cm² above the band gap of 2.15 eV, of which a film 500 nm thick on a mirror, with no reflection at its front, absorbs 6.9 by direct transitions. With only the radiative loss of a perfect absorber with that gap, a film's efficiency would be 11.7%."]}, "run_times": {"this_property": ["HSE06 single point with band energies (9 atoms, 54 k-points, bands at 3 k-points): 19 s on 16 vCPUs (AMD EPYC).", "r²SCAN+rVV10 single point with independent-particle optics (9 atoms, 5×5×5 k-mesh, 123 bands, k·p interpolation between the k-points): 35 s on 4 vCPUs (AMD EPYC).", "r²SCAN+rVV10 single point with independent-particle optics (9 atoms, 5×5×5 k-mesh, 1 k-point for the optics, 22 empty bands): 20 s on 4 vCPUs (AMD EPYC).", "Together these used 8.7 vCPU-minutes."]}}